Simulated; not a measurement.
{"formula": "NaReCl6", "space_group": "C2/m", "property": "relaxed structure and formation energy", "method": {"name": "r²SCAN+rVV10", "program": "dft", "known_error": "On layered crystals in our tests, it missed measured formation enthalpies by 0.08 eV per atom and volumes by 1.9% on average. Its competing phases and elements may have used any of our builds. Put on one zero, their energies agreed within 0.13 meV per atom in nine of ten, but about one magnetic run in fifty ended in another state."}, "notes": ["A learned potential took the relaxation's first steps, and DFT finished it. No distortion of lower symmetry was looked for, except any that an order of spins or orbitals brings, so the crystal may be unstable against one.", "The values with spin–orbit coupling rest on a further run, with no atom moved and the spins started along c. All the others leave it out.", "The hull is built from a list of measured and predicted phases of these elements, in the same method. Most of those were relaxed by a learned potential and then loosely by DFT, which in a few left the potential's cell as it was.", "In our tests the cohesive energies of 22 transition metals missed by 0.4 eV per atom on average, and a compound carries its elements' errors in proportion.", "A label such as Cl1 counts that element's sites, in the structure's order.", "The formation energy is relative to bcc Na, hcp Re and Cl₂ molecules.", "Our list of phases has no other structure of this formula, so none was compared.", "Its gap is called direct or indirect in the zone of the magnetic cell, which is twice as large as the crystal's primitive cell and folds its bands.", "Without a U, the gap in r²SCAN+rVV10 of a compound with moments on an open d shell can be several times too narrow.", "The magnetic orders were compared without spin–orbit coupling, which is strong on Re, and can change which is lowest.", "r²SCAN+rVV10 can choose the wrong magnetic order, or give one to a crystal that really has none."], "caution": "Some of these results are doubtful; see the notes after them.", "values": {"formation_energy_eV_per_atom": -1.163, "energy_above_hull_meV_per_atom": 34, "cohesive_energy_eV_per_atom": 3.29, "band_gap_eV": 0.17, "gap_is_direct": true, "least_direct_gap_eV": 0.17, "density_g_per_cm3": 3.52, "volume_Å3_per_atom": 24.91, "magnetic_order": "antiferromagnetic", "kind_of_order_is_decided_in_this_method": false, "net_moment_μB_per_formula_unit": 0.0, "formation_energy_with_spin_orbit_eV_per_atom": -1.16, "band_gap_with_spin_orbit_eV": 0.2, "dimensions_of_bonding": 2, "is_polar": false, "nearest_neighbours_Å": {"Re–Cl": 2.29, "Na–Cl": 2.73}, "neighbours": {"Na": "6 Cl (4 at 2.73 and 2 at 2.81 Å) [NaCl₆ octahedron, angles 75 to 105°]", "Re": "6 Cl (2 at 2.29 and 4 at 2.33 Å) [ReCl₆ octahedron]", "Cl1": "1 Re at 2.29 Å and 1 Na at 2.81 Å", "Cl2": "1 Re at 2.33 Å and 1 Na at 2.73 Å"}, "shortest_distances_of_other_pairs_Å": {"Na–Re": 3.79}, "lowest_mixture_of_other_formulas": [{"formula": "Na2ReCl6", "space_group": "P2_1/c", "share_of_atoms": 0.562, "formation_energy_eV_per_atom": -1.499, "structure_is_from": "Alexandria"}, {"formula": "ReCl6", "space_group": "R-3", "share_of_atoms": 0.438, "formation_energy_eV_per_atom": -0.808, "structure_is_from": "the Materials Project"}], "energy_above_that_mixture_meV_per_atom": 34}, "structure": {"cell": {"a": 6.546, "b": 10.33, "c": 6.16, "beta": 106.88}, "sites": [["Na", "2a", 0, 0, 0], ["Re", "2d", 0, 0.5, 0.5], ["Cl", "4i", 0.2645, 0, 0.7122], ["Cl", "8j", 0.1989, 0.3391, 0.7326]], "relaxed_in": "r²SCAN+rVV10", "before_relaxation": {"source": "a calculated one from the Alexandria database", "space_group": "C2/m", "cell": {"a": 6.742, "b": 11.351, "c": 6.457, "beta": 107.94}, "sites": [["Na", "2a", 0, 0, 0], ["Re", "2d", 0, 0.5, 0.5], ["Cl", "4i", 0.2665, 0, 0.6974], ["Cl", "8j", 0.1961, 0.3532, 0.7287]]}}, "notes_on_the_results": {"notes": ["Through its 6 Cl, Na shares edges with 2 Re, and corners with 2 Re. Through its 6 Cl, Re shares edges with 2 Na, and corners with 2 Na.", "The strongest bonds, judged by their lengths, form layers, and the shortest contact between those is Cl–Cl at 3.54 Å.", "The magnetic order is undecided, since the lowest states are too close to rank with confidence.", "In its magnetic order, a distortion strains the crystal by up to 1.1% and shifts atoms by up to 0.03 Å, which is averaged out in the structure that is given. Before that averaging, Re has 6 Cl (2 at 2.29, 2 at 2.31 and 2 at 2.35 Å).", "Spin–orbit coupling changes the gap by at most a third, and on average narrows the direct gaps by under a third of the least one, so the bands are taken not to be inverted by it."]}, "run_times": {"relaxation_and_ground_state": ["The learned potential PET-MAD, first guess at the structure, which DFT may not use (8 atoms): 12 s on 4 vCPUs (AMD EPYC).", "r²SCAN+rVV10 single point, 5 runs (8 atoms): from 11 s (96 k-points, light settings) to 25 s (96 k-points, spin-polarised, light settings) on 4 vCPUs (Intel Xeon), summing to 1.7 min.", "r²SCAN+rVV10 single point, 14 runs (spin-polarised, light settings): from 4 s (16 atoms, 48 k-points) to 29 s (32 atoms, 48 k-points) on 16 vCPUs, summing to 2.5 min.", "r²SCAN+rVV10 relaxation, 4 runs (spin-polarised): from 11 s (8 atoms, 8×8×8 k-mesh, 2 steps) to 87 s (16 atoms, 256 k-points, 2 steps) on 16 vCPUs, summing to 2.6 min.", "r²SCAN+rVV10 single point with band energies, 4 runs (16 atoms, spin-polarised): from 15 s (32 k-points, bands at 17 k-points) to 61 s (256 k-points, bands at 60 k-points) on 16 vCPUs, summing to 2.7 min.", "r²SCAN+rVV10+SOC single point with band energies, 2 runs (16 atoms, 32 k-points): 21 s (bands at 17 k-points) and 39 s (with a search for the band edges over many further k-points) on 16 vCPUs.", "Together these used 2.5 vCPU-hours."]}}